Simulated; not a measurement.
{"formula": "Cs2Cu3SnF12", "space_group": "R-3m", "property": "relaxed structure and formation energy", "method": {"name": "r²SCAN+U (U = 3 eV on Cu)", "program": "dft", "known_error": "On oxides, oxysalts and halides of mono- and divalent Cu in our tests, each left out of the fit of its elements' energies, it missed measured formation enthalpies by 0.02 eV per atom on average. Its competing phases and elements may have used any of our builds. Put on one zero, their energies agreed within 0.13 meV per atom in nine of ten, but about one magnetic run in fifty ended in another state."}, "notes": ["A learned potential took the relaxation's first steps, and DFT finished it. No distortion of lower symmetry was looked for, except any that an order of spins or orbitals brings, so the crystal may be unstable against one.", "The values with spin–orbit coupling rest on a further run, with no atom moved and the spins started along c. All the others leave it out.", "The hull is built from a list of measured and predicted phases of these elements, in the same method. Most of those were relaxed by a learned potential and then loosely by DFT, which in a few left the potential's cell as it was.", "The energies of the metals with a U, and of O₂, F₂ and Cl₂, each have a shift that is fitted to measured formation enthalpies.", "A label such as F1 counts that element's sites, in the structure's order.", "The formation energy is relative to bcc Cs, Cu's fitted energy, grey Sn and F₂'s fitted energy.", "A non-collinear magnetic order, of which none was calculated, may be lower.", "Its gap is called direct or indirect in the zone of the magnetic cell, which is twice as large as the crystal's primitive cell and folds its bands.", "In our tests on five chlorides and bromides, the gap in r²SCAN with a U was up to 1.5 eV too narrow. We have tested no fluoride, whose gap may be several eV too narrow.", "r²SCAN+U can choose the wrong magnetic order, or give one to a crystal that really has none."], "caution": "Some of these results are doubtful; see the notes after them.", "values": {"formation_energy_eV_per_atom": -2.454, "energy_above_hull_meV_per_atom": 0, "band_gap_eV": 3.11, "gap_is_direct": true, "least_direct_gap_eV": 3.11, "density_g_per_cm3": 4.48, "volume_Å3_per_atom": 16.53, "magnetic_order": "antiferromagnetic", "kind_of_order_is_decided_in_this_method": true, "net_moment_μB_per_formula_unit": 0.0, "formation_energy_with_spin_orbit_eV_per_atom": -2.453, "band_gap_with_spin_orbit_eV": 3.11, "dimensions_of_bonding": 3, "is_polar": false, "nearest_neighbours_Å": {"Cu–F": 1.9, "Sn–F": 1.98, "Cs–F": 3.1}, "neighbours": {"Cs": "15 F at 3.10 to 3.59 Å", "Cu": "6 F (4 at 1.90 and 2 at 2.32 Å) [CuF₆ octahedron, uneven bonds, angles 86 to 94°]", "Sn": "6 F at 1.98 Å [SnF₆ octahedron]", "F1": "2 Cu at 1.90 Å (139° apart) and 2 Cs at 3.10 and 3.53 Å", "F2": "1 Sn at 1.98 Å, 1 Cu at 2.32 Å (Sn–F–Cu 134°) and 3 Cs (1 at 3.40 and 2 at 3.59 Å)"}, "shortest_distances_of_other_pairs_Å": {"Cu–Cu": 3.56, "Cu–Sn": 3.96}, "lowest_mixture_of_other_formulas": [{"formula": "CuF2", "space_group": "P2_1/c", "share_of_atoms": 0.5, "formation_energy_eV_per_atom": -1.878, "structure_is_from": "the Materials Project"}, {"formula": "Cs2SnF6", "space_group": "P-3m1", "share_of_atoms": 0.5, "formation_energy_eV_per_atom": -3.03, "structure_is_from": "the Materials Project"}], "energy_above_that_mixture_meV_per_atom": 0}, "structure": {"cell": {"a": 7.13, "c": 20.276}, "sites": [["Cs", "6c", 0, 0, 0.394], ["Cu", "9d", 0.5, 0, 0.5], ["Sn", "3a", 0, 0, 0], ["F", "18h", 0.1301, 0.8699, 0.1828], ["F", "18h", 0.133, 0.867, 0.9459]], "relaxed_in": "r²SCAN+U (U = 3 eV on Cu)", "before_relaxation": {"source": "a calculated one from the Materials Project", "space_group": "R-3m", "cell": {"a": 7.211, "c": 20.989}, "sites": [["Cs", "6c", 0, 0, 0.3935], ["Cu", "9d", 0.5, 0, 0.5], ["Sn", "3a", 0, 0, 0], ["F", "18h", 0.1315, 0.8685, 0.1819], ["F", "18h", 0.1334, 0.8666, 0.9466]]}}, "notes_on_the_results": {"notes": ["Through its 6 F, Cu shares corners with 4 Cu (Cu–F–Cu 139°) and 2 Sn. Through its 6 F, Sn shares corners with 6 Cu. That count leaves out Cs.", "Another structure of this formula, one from the Materials Project in space group P2_1/c, lies 1 meV per atom below the crystal, which counts as a tie, and has nearly the same volume.", "In its magnetic order, a distortion shifts atoms by up to 0.02 Å, which is averaged out in the structure that is given.", "Occupations of the d shells' natural orbitals, out of 1 for each spin, with U = 3 eV on Cu: Cu, majority 1.00 × 2, 0.99 × 3 and minority 1.00 × 2, 0.99 × 2, 0.21.", "The electrons with a U may settle in several states, and this is the lowest that a search found in this cell."]}, "run_times": {"relaxation_and_ground_state": ["r²SCAN+U single point, 8 runs: from 8 s (18 atoms, 25 k-points, light settings) to 27 s (36 atoms, 16 k-points, spin-polarised, light settings) on 4 vCPUs (AMD EPYC), summing to 2.4 min.", "r²SCAN+U single point, 9 runs (spin-polarised): from 12 s (36 atoms, 12 k-points, light settings) to 90 s (36 atoms, 100 k-points) on 16 vCPUs (AMD EPYC), summing to 4.2 min.", "r²SCAN+U search for the lowest filling of the orbitals, 2 runs (spin-polarised, light settings): 38 s (36 atoms, 6 k-points) and 42 s (18 atoms, 2×2×2 k-mesh) on 4 vCPUs (AMD EPYC).", "r²SCAN+U relaxation, 2 runs (spin-polarised): 20 s (18 atoms, 50 k-points, 7 steps) and 47 s (36 atoms, 18 k-points, 6 steps) on 16 vCPUs (AMD EPYC).", "r²SCAN+U single point with band energies, 4 runs (36 atoms, spin-polarised): from 33 s (12 k-points, bands at 13 k-points) to 3.4 min (100 k-points, bands at 70 k-points) on 16 vCPUs (AMD EPYC), summing to 7.8 min.", "r²SCAN+U+SOC single point with band energies (36 atoms, 12 k-points, bands at 13 k-points): 6.3 min on 16 vCPUs (AMD EPYC).", "Together these used 5.4 vCPU-hours."]}}